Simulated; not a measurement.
{"formula": "Rb6(PF6)F6", "space_group": "R-3", "property": "relaxed structure and formation energy", "method": {"name": "r²SCAN", "program": "dft", "known_error": "On oxides and halides in our tests, it missed measured formation enthalpies by 0.07 eV per atom and volumes by 1% on average. Its competing phases and elements may have used any of our builds. Put on one zero, their energies agreed within 0.13 meV per atom in nine of ten, but about one magnetic run in fifty ended in another state."}, "notes": ["The hull is built from a list of measured and predicted phases of these elements, in the same method. Most of those were relaxed by a learned potential and then loosely by DFT, which in a few left the potential's cell as it was.", "A label such as F1 counts that element's sites, in the structure's order.", "The formation energy is relative to bcc Rb, black P (measured enthalpies usually start from red P or else from white P, which lies higher) and F₂ molecules.", "Our list of phases has no other structure of this formula, so none was compared.", "By the formula's charges, its anions' p bands have holes, which r²SCAN tends to spread too far. A real crystal would probably trap those, on single anions or between two, and so have a wider gap.", "r²SCAN can choose the wrong magnetic order, or give one to a crystal that really has none."], "caution": "Some of these results are doubtful; see the notes after them.", "values": {"formation_energy_eV_per_atom": -2.729, "energy_above_hull_meV_per_atom": 77, "cohesive_energy_eV_per_atom": 3.7, "band_gap_eV": 0.06, "gap_is_direct": true, "least_direct_gap_eV": 0.06, "density_g_per_cm3": 2.85, "volume_Å3_per_atom": 23.65, "magnetic_order": "ferromagnetic", "kind_of_order_is_decided_in_this_method": false, "net_moment_μB_per_formula_unit": 1.0, "dimensions_of_bonding": 3, "is_polar": false, "nearest_neighbours_Å": {"P–F": 1.62, "Rb–F": 2.63}, "neighbours": {"Rb": "6 F (5 at 2.63 to 3.05 and 1 at 3.64 Å) [1 more F at 3.86 Å]", "P": "6 F at 1.62 Å", "F1": "4 Rb at 2.63 to 2.74 Å", "F2": "1 P at 1.62 Å and 2 Rb at 3.05 and 3.64 Å"}, "lowest_mixture_of_other_formulas": [{"formula": "RbF", "space_group": "Fm-3m", "share_of_atoms": 0.421, "formation_energy_eV_per_atom": -2.87, "structure_is_from": "the Materials Project"}, {"formula": "RbPF6", "space_group": "R-3", "share_of_atoms": 0.421, "formation_energy_eV_per_atom": -3.03, "structure_is_by_analogy": true}, {"formula": "RbF2", "space_group": "I4/mmm", "share_of_atoms": 0.158, "formation_energy_eV_per_atom": -2.038, "structure_is_from": "Alexandria"}], "energy_above_that_mixture_meV_per_atom": 77}, "structure": {"cell": {"a": 12.096, "c": 10.637}, "sites": [["Rb", "18f", 0.0249, 0.2287, 0.6528], ["P", "3a", 0, 0, 0], ["F", "18f", 0.0192, 0.2263, 0.3953], ["F", "18f", 0.0179, 0.1173, 0.9122]], "relaxed_in": "r²SCAN", "before_relaxation": {"source": "a guess, made by putting other elements into a known structure and scaling its cell", "space_group": "R-3", "cell": {"a": 11.905, "c": 11.084}, "sites": [["Rb", "18f", 0.0318, 0.238, 0.64], ["P", "3a", 0, 0, 0], ["F", "18f", 0.0279, 0.2305, 0.3967], ["F", "18f", 0.0359, 0.1515, 0.8981]]}}, "notes_on_the_results": {"notes": ["DFT reaches this structure both by itself and after a learned potential has taken the relaxation's first steps. No distortion of lower symmetry was looked for, except any that an order of spins or orbitals brings, so the crystal may be unstable against one.", "The magnetic order is undecided, since the lowest states are too close to rank with confidence.", "The band gap is direct, at the zone-boundary point k = (0.5, 0, 0.5). Both edges of the gap belong to the minority spin. The conduction bands are as low at a point near k = (0.66, −0.37, 0.21), to within 0.01 eV. Here k is in the reciprocal axes of the conventional cell."]}, "run_times": {"relaxation_and_ground_state": ["The learned potential PET-MAD, first guess at the structure, which DFT may not use (19 atoms): 13 s on 4 vCPUs (AMD EPYC).", "r²SCAN single point, 3 runs (19 atoms): from 29 s (80 k-points, light settings) to 42 s (3×3×3 k-mesh, spin-polarised) on 4 vCPUs (Intel Xeon), summing to 1.7 min.", "r²SCAN single point, 14 runs (spin-polarised): from 10 s (19 atoms, 208 k-points) to 56 s (19 atoms, 80 k-points, light settings) on 16 vCPUs, summing to 7.0 min.", "r²SCAN relaxation, 3 runs (19 atoms, spin-polarised): from 29 s (100 k-points, 5 steps) to 44 s (54 k-points, 8 steps) on 16 vCPUs (Intel Xeon), summing to 1.8 min.", "r²SCAN single point with band energies, 2 runs (19 atoms, 224 k-points, spin-polarised): 37 s (bands at 110 k-points) and 60 s (bands at 38 k-points) on 16 vCPUs (Intel Xeon).", "Together these used 2.9 vCPU-hours."]}}